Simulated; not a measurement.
{"formula": "In2AsSe", "space_group": "R-3m", "property": "optical response and colour of a metal", "method": {"name": "r²SCAN", "program": "dft", "known_error": "In our tests on 21 metals, its reflectance near 633 nm missed the measured one by 4 percentage points in the median, but by 19 to 28 in copper, TiN and AuAl₂, and in an earlier test by 38 in VN."}, "notes": ["The spectrum is that of independent particles, without local fields or spin–orbit coupling. The free electrons' damping isn't calculated, but taken as 0.1 eV. The transitions between bands are smeared by 0.1 eV, and their lifetimes, which would smooth peaks and dips, are left out.", "A reflectance is a flat surface's at normal incidence, and the colour is that of its mirror reflection in daylight. They and ε are means over polarisations. The film is free-standing and has that mean ε, and the sunlight is AM1.5G. The sphere is far smaller than the wavelength, and a value for a range is a mean over photon energy.", "The lowest plasmon is taken as the first energy at which ε₁ rises through zero with an ε₂ under 2, or under 5 if that zero is sharp. The strongest peak of energy loss can lie far higher. Over 8 eV ε₁ often grazes zero, so the plasmon can be many eV wide, and another zero could have counted. Its energy hasn't been tested against measurement."], "structure": {"cell": {"a": 4.069, "c": 19.889}, "sites": [["In", "6c", 0, 0, 0.2556], ["As", "3a", 0, 0, 0], ["Se", "3b", 0, 0, 0.5]], "relaxed_in": "r²SCAN", "starting_structure": "a calculated one from the Alexandria database"}, "values": {"unscreened_plasma_energy_of_free_electrons_eV": 5.86, "least_unscreened_plasma_energy_over_polarisations_eV": 5.49, "polarisation_of_plasmon_and_onset": "none, as they are those of the mean ε", "lowest_plasmon_eV": 14.74, "interband_onset_eV": null, "reflectance_percent": {"450 nm": 51, "550 nm": 40, "633 nm": 30, "650 nm": 29}, "permittivity_at_633_nm": {"ε1": 8.6, "ε2": 6.0}, "interband_ε2": {"0.5 eV": 20, "0.75 eV": 7.2, "1 eV": 3.4, "1.25 eV": 3.1, "1.5 eV": 3.6, "2 eV": 5.8, "3 eV": 28, "5 eV": 7.7}, "colour_CIELAB": {"L*": 69, "a*": -4, "b*": -14, "C*": 14}, "sunlight_absorbed_by_an_opaque_piece_percent": 46, "daylight_through_a_10_nm_film_percent": 36, "width_of_hyperbolic_range_eV": 0.0, "absorption_of_a_small_sphere_in_water_um2_per_um3": {"400 to 700 nm": 7.8, "700 to 1350 nm": 14}, "mean_interband_ε2_from_800_to_2500_nm": 6.4}, "ground_state": {"method": "r²SCAN", "program": "dft", "energy_above_hull_meV_per_atom": 117, "magnetic_order": "none"}, "notes_on_the_results": {"notes": ["The free electrons' plasma energy is 5.86 eV (6.0 across c and 5.5 along c). The mean ε₁ first rises through zero at 1.52 eV, but with an ε₂ of 4.6 that is too damped to count as a plasmon. With such a loss a zero counts only if its width is under a fifth of its energy, and this one's width is 0.34 eV. The lowest zero that is sharp, or has little loss, is the plasmon at 14.74 eV. By axis, the lowest plasmons are: none under 8 eV (a zero at 1.51 eV is too damped) across c and 1.52 eV along c.", "Up to 8 eV, the mean ε₂ of the transitions between bands has local peaks of 28 at 3.0 eV and 5.0 at 7.4 eV. It is already over 1 at 0.3 eV, the lowest energy that is looked at, so no onset is given. A clear window, in which it stays under 1 just above the plasmon, is looked for only where the plasmon lies under 5 eV.", "At 633 nm, depending on the polarisation, it reflects 31% across c and 29% along c, a contrast of 2 points.", "Between 0.5 and 5 eV, a small sphere of it in water absorbs with its most prominent peak at 1.41 eV, where its cross-section for each volume is 34 μm² per μm³ and ε is −3.7 + 3.5i for the polarisation that absorbs most. By 5 eV that cross-section has risen further, to 68. The sphere's plasmon needs ε₁ near −3.5 and a small ε₂.", "From 7.16 eV to 7.29 eV, ε₁ is negative for one polarisation and positive for another. But to count as hyperbolic it has to be larger in size than ε₂ in both, and no such range is 0.05 eV wide. Within that stretch it comes nearest at 7.20 eV, where ε is −0.13 + 3.0i across c and 0.12 + 4.5i along c."]}, "run_times": {"this_property": ["r²SCAN single point with independent-particle optics (4 atoms, 784 k-points, 28 empty bands): 4.7 min on 4 vCPUs (AMD EPYC)."]}}